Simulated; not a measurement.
{"formula": "BiSiSe3", "space_group": "R-3", "property": "point defect", "of": {"defect": "Cl on Se's site"}, "method": {"name": "DD-RSH-CAM supercell at one k-point, with the atoms held where r²SCAN+rVV10 left them after a search in PBEsol, and corrected for its size", "program": "VASP 6.6.1, with our DFT code for the band gap and the permittivities, our DFT code for the step to the valence-band top, and pydefect 0.10.1 for the correction", "known_error": "Seventeen donors' levels were 0.19 eV from measured ones on average, but the six deeper than 0.1 eV were 0.4 off and the worst 1.7. Any check of this hybrid's levels against measurement, here or in the notes, used r²SCAN's step from the supercell's highest filled level to the valence-band top. None was repeated with the hybrid's own step, which is used here. That step is calculated in our DFT code, and is taken to be the same in VASP."}, "notes": ["Charges from +1 to −1 were calculated, in a supercell of 50 atoms whose images lie 10.4 Å apart. There, at one mean-value k-point, away from Γ, VASP relaxed ten defect structures with PBEsol, and then, with r²SCAN+rVV10, the best at each charge that the defect held. A relaxation stops, often at its first step in the second functional, once it is predicted to gain under 4 meV more in the first or 8 meV in the second, and that gain is counted. One that runs out of steps may have up to 50 meV left. The size correction (after Kumagai and Oba) uses a static permittivity of 7 to 29 by axis.", "Only the nearest neighbours are listed, so longer bonds may be left out.", "The remaining notes are on the crystal's structure and ground state.", "The ground state's two gaps alone don't show whether spin–orbit coupling has inverted the bands.", "Without spin–orbit coupling, the gap in r²SCAN+rVV10 of a compound of Pb, Bi or Po can be far wider than the real one, as it is in PbTe and Bi₂Te₃.", "With spin–orbit coupling a gap in r²SCAN+rVV10 is usually too narrow, unless the bands are inverted, so it needn't be nearer the real one than the gap without."], "structure": {"cell": {"a": 6.797, "c": 20.546}, "sites": [["Bi", "6c", 0, 0, 0.1671], ["Si", "6c", 0, 0, 0.4442], ["Se", "18f", 0.0018, 0.3207, 0.5908]], "relaxed_in": "r²SCAN+rVV10", "starting_structure": "a guess, made by putting other elements into another crystal's structure, and relaxing or resizing it with learned potentials"}, "values": {"host_band_gap_eV": 1.39, "stable_charges": [1, -1], "transition_levels": [{"charges": "+1/-1", "above_valence_band_eV": 0.84, "below_conduction_band_eV": 0.56}]}, "ground_state": {"method": "r²SCAN+rVV10", "program": "our DFT code", "energy_above_hull_meV_per_atom": 0, "magnetic_order": "none"}, "notes_on_the_results": {"notes": ["VASP then ran DD-RSH-CAM on four of the defect's structures and on the perfect cell, with the atoms held. Those are the states that were stable in r²SCAN or might become so, and the hybrid hasn't tested any other charge. The valence-band top is the perfect cell's highest level, moved by DD-RSH-CAM's own step from its k-point to the true top, and the gap of 1.4 eV is DD-RSH-CAM's by our DFT code. These values leave out spin–orbit coupling, which narrows the ground state's gap by 0.52 eV. The step from the perfect cell's highest filled level to the valence-band top is 0.54 eV, by two DD-RSH-CAM runs in our DFT code on r²SCAN+rVV10's structures: the perfect supercell at its one k-point, and the crystal's own cell on a k-mesh. Having only one k-point shifts that level, usually downwards through the exact exchange, and counting the step from it cancels that error. DD-RSH-CAM's share of exact exchange falls from 100% at short range to 10% at long range, which is the inverse of the crystal's electronic permittivity, and is half way between at 0.4 Å.", "As the Fermi level rises through the gap, the defect's charge goes from +1 to −1. (+1/−1) lies 0.84 eV above the valence-band top and 0.56 eV below the conduction-band bottom. It takes more than one electron at once (negative U), and there the charge 0 lies 0.20 eV higher.", "Counting from the valence-band top, the study from r²SCAN+rVV10's energies, in HSE06's gap of 1.3 eV, has (+1/−1) at 0.74 eV. That puts (+1/−1) 0.56 eV below HSE06's conduction-band bottom.", "At a charge of +1, it has 1 Si at 2.13 Å, where Se had 1 Si at 2.29 Å, and lies 0.3 Å off the site. At a charge of −1, it has 1 Si at 2.08 Å, where Se had 1 Si at 2.29 Å, and lies 0.8 Å off the site."]}, "run_times": {"this_property": ["Our DFT code, r²SCAN DFPT permittivity and Born charges with their ground state (10 atoms, 98 k-points, further k-points of its own for the field's response): 57 s on 16 vCPUs (AMD EPYC).", "Our DFT code, RPA@r²SCAN dielectric matrix at one q-point with its ground state (10 atoms, 4 k-points, 1,143 empty bands, 150 eV screening cutoff): 22 s on 16 vCPUs (Intel Xeon).", "Our DFT code, DD-RSH-CAM single point (10 atoms, 4×4×4 k-mesh): 71 s on 16 vCPUs (Intel Xeon).", "Our DFT code, DD-RSH-CAM's screened stand-in single point with band energies (10 atoms, 4×4×4 k-mesh, bands at 1 k-point): 1.7 min on 16 vCPUs (Intel Xeon).", "Our DFT code, r²SCAN single point, 2 runs (10 atoms): 10 s (50 k-points) and 22 s (196 k-points) on 4 vCPUs (Intel Xeon).", "Our DFT code, r²SCAN single point with band energies, 2 runs (10 atoms, 50 k-points): 9 s (bands at 3 k-points) and 19 s (bands at 36 k-points) on 4 vCPUs.", "Our DFT code, HSE06 single point with band energies (10 atoms, 4×4×4 k-mesh, bands at 1 k-point): 2.0 min on 16 vCPUs (Intel Xeon).", "Our DFT code, r²SCAN single point with band energies (10 atoms, 81 k-points, bands at 4 k-points): 10 s on 4 vCPUs (Intel Xeon).", "Our DFT code, r²SCAN DFPT Γ-point phonons, permittivity and Born charges with their ground state (10 atoms, 98 k-points, further k-points of its own for the field's response): 97 s on 16 vCPUs (Intel Xeon).", "pydefect, finite-size charge corrections, 28 runs: 2 to 4 s each on 4 vCPUs, summing to 79 s.", "Our DFT code, DD-RSH-CAM single point of the perfect supercell for the step to the valence-band top (50 atoms, 1 k-point): 16 s on 16 vCPUs (Intel Xeon).", "Our DFT code, DD-RSH-CAM single point with band edges for the step to the valence-band top (10 atoms, 100 k-points): 24 s on 16 vCPUs (Intel Xeon).", "Its runs, timed or not, include those on the perfect crystal, and the semilocal search for the defect's structures."]}}